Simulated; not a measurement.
{"formula": "FeIrS4", "space_group": "P2_1/c", "property": "relaxed structure and formation energy", "method": {"name": "r²SCAN", "program": "dft", "known_error": "On magnetic metals in our tests, it missed measured formation enthalpies by 0.08 eV per atom and volumes by 2% on average. Its competing phases and elements may have used any of our builds. Put on one zero, their energies agreed within 0.13 meV per atom in nine of ten, but about one magnetic run in fifty ended in another state."}, "notes": ["A learned potential took the relaxation's first steps, and DFT finished it. No distortion of lower symmetry was looked for, except any that an order of spins or orbitals brings, so the crystal may be unstable against one.", "The values with spin–orbit coupling rest on a further run, with no atom moved and the spins started along c. All the others leave it out.", "The hull is built from a list of measured and predicted phases of these elements, in the same method. Most of those were relaxed by a learned potential and then loosely by DFT, which in a few left the potential's cell as it was.", "In our tests the cohesive energies of 22 transition metals missed by 0.4 eV per atom on average, and a compound carries its elements' errors in proportion.", "The states at the Fermi level are averaged over about 0.1 eV.", "A label such as S1 counts that element's sites, in the structure's order.", "Our list of phases has no other structure of this formula, so none was compared.", "Without a U, r²SCAN can turn an insulating sulfide or selenide with moments into a metal, as r²SCAN did GaV₄S₈ in our tests, though most such metals had no gap in HSE06 either."], "caution": "Some of these results are doubtful; see the notes after them.", "values": {"formation_energy_eV_per_atom": -0.437, "energy_above_hull_meV_per_atom": 82, "cohesive_energy_eV_per_atom": 4.37, "band_gap_eV": 0.0, "states_at_fermi_level_per_eV_per_atom": 0.54, "unenhanced_sommerfeld_coefficient_mJ_per_K2_per_mol_of_atoms": 1.26, "density_g_per_cm3": 7.3, "volume_Å3_per_atom": 14.26, "magnetic_order": "ferromagnetic", "kind_of_order_is_decided_in_this_method": false, "net_moment_μB_per_formula_unit": 0.43, "formation_energy_with_spin_orbit_eV_per_atom": -0.434, "band_gap_with_spin_orbit_eV": 0.0, "states_at_fermi_level_with_spin_orbit_per_eV_per_atom": 0.55, "dimensions_of_bonding": 3, "is_polar": false, "nearest_neighbours_Å": {"Fe–S": 2.22, "Ir–S": 2.34}, "neighbours": {"Fe": "6 S (2 at 2.22, 2 at 2.27 and 2 at 2.28 Å) [FeS₆ octahedron, angles 84 to 96°]", "Ir": "6 S (4 at 2.34 and 2 at 2.38 Å) [IrS₆ octahedron, angles 84 to 96°]", "S1": "2 Fe at 2.27 and 2.28 Å, 1 S at 2.33 Å and 1 Ir at 2.38 Å", "S2": "1 Fe at 2.22 Å, 2 Ir at 2.34 Å and 1 S at 2.39 Å"}, "shortest_distances_of_other_pairs_Å": {"Fe–Ir": 3.91, "Fe–Fe": 3.93, "Ir–Ir": 3.93}, "lowest_mixture_of_other_formulas": [{"formula": "FeS2", "space_group": "Pnnm", "share_of_atoms": 0.5, "formation_energy_eV_per_atom": -0.518, "structure_is_from": "the Materials Project"}, {"formula": "IrS2", "space_group": "Pnma", "share_of_atoms": 0.5, "formation_energy_eV_per_atom": -0.52, "structure_is_from": "the Materials Project"}], "energy_above_that_mixture_meV_per_atom": 82}, "structure": {"cell": {"a": 5.554, "b": 5.546, "c": 5.556, "beta": 90.54}, "sites": [["Fe", "2a", 0, 0, 0], ["Ir", "2d", 0.5, 0, 0.5], ["S", "4e", 0.1121, 0.1261, 0.626], ["S", "4e", 0.3655, 0.6177, 0.6178]], "relaxed_in": "r²SCAN", "before_relaxation": {"source": "a guess, made by putting other elements into a structure that a learned potential had relaxed, and scaling its cell", "space_group": "P2_1/c", "cell": {"a": 5.574, "b": 5.577, "c": 5.577, "beta": 90.26}, "sites": [["Fe", "2a", 0, 0, 0], ["Ir", "2d", 0.5, 0, 0.5], ["S", "4e", 0.1054, 0.1213, 0.6214], ["S", "4e", 0.3747, 0.6079, 0.6078]]}}, "notes_on_the_results": {"notes": ["Through its 6 S, Fe shares corners with 4 Fe (Fe–S–Fe 119°) and 8 Ir. Through its 6 S, Ir shares corners with 8 Fe and 4 Ir (Ir–S–Ir 114°).", "The formation energy is relative to ferromagnetic bcc Fe, fcc Ir and orthorhombic S₈.", "The FeS₂ in the mixture lies 11 meV per atom below its usual form, which is in space group Pa-3 (COD 7700358).", "The magnetic order is undecided, since the lowest states are too close to rank with confidence. DFT often gives a metal weak moments that the real one lacks, so this one's may not be real."]}, "run_times": {"relaxation_and_ground_state": ["The learned potential PET-OMat, first guess at the structure, which DFT may not use (12 atoms): 7 s on 4 vCPUs (AMD EPYC).", "r²SCAN single point, 2 runs (12 atoms): 10 s (48 k-points, spin-polarised) and 10 s (200 k-points, light settings) on 4 vCPUs (AMD EPYC).", "r²SCAN single point, 17 runs: from 8 s (12 atoms, 224 k-points, spin-polarised, light settings) to 1.8 min (24 atoms, 100 k-points, spin-polarised, light settings) on 16 vCPUs, summing to 5.6 min.", "r²SCAN relaxation, 5 runs (12 atoms): from 13 s (250 k-points, 7 steps) to 44 s (200 k-points, spin-polarised, 8 steps) on 16 vCPUs, summing to 2.5 min.", "r²SCAN single point, 8 runs (spin-polarised, light settings): from 87 s (24 atoms, 5×5×5 k-mesh) to 5.0 min (24 atoms, 100 k-points) on 16 vCPUs, summing to 19 min.", "r²SCAN single point with band energies (12 atoms, 540 k-points, bands at 334 k-points, spin-polarised): 1.7 min on 16 vCPUs (Intel Xeon).", "r²SCAN single point with density of states (12 atoms, 108 k-points, 864-point k-mesh for the density of states, spin-polarised): 13 s on 16 vCPUs (AMD EPYC).", "r²SCAN+SOC single point with density of states (12 atoms, 108 k-points, 864-point k-mesh for the density of states): 55 s on 16 vCPUs (AMD EPYC).", "Together these used 8.1 vCPU-hours."]}}